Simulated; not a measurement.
{"formula": "La12MgNi5", "space_group": "Immm", "property": "electric field gradients and quadrupole couplings", "method": {"name": "r²SCAN", "program": "our DFT code", "known_error": "In our tests on 74 crystals, 83 quadrupole couplings of various elements lay typically 10% from the measured ones, and within 25% four times in five, though small ones can be far off."}, "notes": ["The gradients are for atoms at rest. Vzz is the tensor's principal value of largest size. A coupling is the size of eQVzz/h, for the isotope's tabulated quadrupole moment Q (Stone, IAEA, INDC(NDS)-0833, 2021). A site's number counts its element's sites in the structure's order."], "caution": "Some of these results are doubtful; see the notes after them.", "structure": {"cell": {"a": 9.848, "b": 10.206, "c": 10.489}, "sites": [["La", "8l", 0, 0.1885, 0.3048], ["La", "8m", 0.3118, 0, 0.1739], ["La", "8n", 0.1938, 0.3263, 0], ["Mg", "2a", 0, 0, 0], ["Ni", "2c", 0.5, 0.5, 0], ["Ni", "4h", 0, 0.3679, 0.5], ["Ni", "4j", 0.5, 0, 0.3715]], "relaxed_in": "r²SCAN", "starting_structure": "a calculated one from the Alexandria database"}, "values": {"sites": {"La1": {"Vzz_1e21_V_per_m2": -7.71, "asymmetry": 0.49, "Vzz_axis": "at 58° to its shortest bond (to Ni)", "isotope": "139La", "quadrupole_coupling_size_MHz": 38.4, "highest_NQR_line_MHz": 8.03}, "La2": {"Vzz_1e21_V_per_m2": -0.76, "asymmetry": 0.8, "Vzz_axis": "at 41° to its shortest bond (to Ni)", "isotope": "139La", "quadrupole_coupling_size_MHz": 3.79, "highest_NQR_line_MHz": 0.757}, "La3": {"Vzz_1e21_V_per_m2": -5.01, "asymmetry": 0.53, "Vzz_axis": "at 28° to its shortest bond (to Ni)", "isotope": "139La", "quadrupole_coupling_size_MHz": 25.0, "highest_NQR_line_MHz": 5.19}, "Mg": {"Vzz_1e21_V_per_m2": -0.55, "asymmetry": 0.04, "isotope": "25Mg", "quadrupole_coupling_size_MHz": 2.65, "highest_NQR_line_MHz": 0.796}, "Ni1": {"Vzz_1e21_V_per_m2": -9.63, "asymmetry": 0.15, "isotope": "61Ni", "quadrupole_coupling_size_MHz": 37.7, "highest_NQR_line_MHz": 18.9}, "Ni2": {"Vzz_1e21_V_per_m2": 6.17, "asymmetry": 0.59, "isotope": "61Ni", "quadrupole_coupling_size_MHz": 24.2, "highest_NQR_line_MHz": 12.8}, "Ni3": {"Vzz_1e21_V_per_m2": 5.39, "asymmetry": 0.85, "isotope": "61Ni", "quadrupole_coupling_size_MHz": 21.1, "highest_NQR_line_MHz": 11.8}}}, "ground_state": {"method": "r²SCAN", "program": "our DFT code", "energy_above_hull_meV_per_atom": 5, "magnetic_order": "none"}, "notes_on_the_results": {"notes": ["The gradient at Ni1, Ni2 and Ni3 is less sure than the known error says. In our repeats of gradients over 0.3 × 10²¹ V/m² that passed our other checks, our DFT code's and VASP's sizes differed by over a quarter at 17 of 48 sites of Ni and 12 of 44 of Ir, against 4% of all others.", "At Mg, Ni1, Ni2 and Ni3, a coarser mesh of k-points may change the gradient by up to a quarter, or by 0.04 × 10²¹ V/m² where it is small.", "Where the asymmetry is near 1, Vzz's sign and axis say little."]}, "run_times": {"this_property": ["Our DFT code, r²SCAN single point with electric field gradients, 2 runs (18 atoms): 35 s (192 k-points) and 76 s (384 k-points) on 16 vCPUs (Intel Xeon)."]}}